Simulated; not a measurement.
{"formula": "Cd", "space_group": "P6_3/mmc", "property": "Seebeck coefficient against doping and temperature", "of": {"carriers": "holes"}, "method": {"name": "Boltzmann equation at a constant relaxation time, on HSE06's bands with spin–orbit coupling, as our own script fitted them to its levels and r²SCAN's", "program": "The DFT code and BoltzTraP2 26.3.1", "known_error": "In our tests on five undoped semimetals at 300 K, it had the wrong sign in two, and missed the measured coefficients by 8 to 79 μV/K, while it gave another, Fe₂VAl, a false gap of about 1 eV. In later tests with the DFT code on ScAs and WSi₂, whose bands overlap by over 1 eV, it had the right signs, and missed their small coefficients by up to 7 μV/K. Our only test on a doped crystal whose bands overlap by over 0.1 eV in r²SCAN was Cu₃SbSe₄, which is really a semiconductor, and there it missed measured coefficients by up to 370 μV/K."}, "notes": ["Each mass is that of one parabolic band with as many holes and the same conductivity or Seebeck coefficient. Those are of the holes alone, and count the undoped crystal's own among them.", "The values without an axis are for grains of all orientations side by side.", "While one sign of carrier conducts, the coefficient depends on how the relaxation time changes with energy, and not on its length. The second set of values has scattering in proportion to the density of states, which in doped crystals missed measurements by more, nearly always falling short, and sometimes had the wrong sign. Among undoped semimetals it had the measured sign in CoSi, NbP, NbAs, TaAs and ScAs, but on r²SCAN's bands not in Fe₂VAl.", "Doping only moves the Fermi level in the static crystal's bands, which is crude at 10²¹ per cm³. Phonon drag and polarons are left out, and whether the crystal can be so doped or so heated isn't calculated."], "caution": "Some of these results are doubtful; see the notes after them.", "structure": {"cell": {"a": 2.956, "c": 5.846}, "sites": [["Cd", "2c", "1/3", "2/3", 0.25]], "relaxed_in": "r²SCAN", "starting_structure": "a measured one from the Crystallography Open Database"}, "values": {"seebeck_coefficient_microvolt_per_K": null}, "ground_state": {"method": "r²SCAN", "program": "dft", "energy_above_hull_meV_per_atom": 0, "magnetic_order": "none"}, "notes_on_the_results": {"notes": ["The fit to HSE06's levels misses by more than our check allows. The interpolation misses further points by about 21 meV and puts a band edge 128 meV beyond every calculated level, which is more than our check allows. So the figures are only a guide, and aren't counted as this crystal's values.", "The bands are r²SCAN's, corrected by a fit to HSE06's own levels at 112 k-points. Near the edges the fit misses a point that is left out of it by about 38 meV, on average.", "The bands have an overlap of 5.02 eV, against an overlap of 4.44 eV in r²SCAN with spin–orbit coupling. A narrow gap or an overlap can change much with the method, and these results with it.", "Within 0.3 eV of their top, the valence bands have maxima at a point near k = (0.28, 0.28, 0) (6 valleys) and at H (2 valleys, 0.26 eV lower). Here k is in the reciprocal axes of the conventional cell. Valleys with a barrier of under 15 meV between them count as one.", "BoltzTraP2 interpolated the bands from 577 k-points that symmetry leaves distinct, and misses further points in and around the overlap by about 21 meV.", "If the real crystal has a gap, even HSE06 may leave it too narrow or closed, since the structure was relaxed without one, which can move the bonds that set it.", "The undoped crystal's own electrons and holes change the coefficient by 10 μV/K or more up to 10²⁰ per cm³ at 300 K, up to 10²¹ at 600 K and up to 10²¹ at 900 K, and the second set's often at heavier doping and lower temperature too. Those values hang on the overlap, and on giving electrons and holes the same relaxation time.", "The undoped values hang on the overlap, and the coefficient above all on the assumption that electrons and holes have the same relaxation time. At 300, 600 and 900 K the two sets disagree even in its sign, so the bands alone don't settle it.", "The highest power factor is sought among the dopings of 10¹⁷ to 10²¹ per cm³ that give the coefficient the carriers' own sign, and leave the Fermi level within 0.5 eV of the overlap. At 300, 600 and 900 K its coefficient is under 100 μV/K in size, so the carriers' own conduction of heat would leave a poor thermoelectric."]}, "run_times": {"this_property": ["r²SCAN+SOC single point with band energies, 7 runs (2 atoms, 1,372 k-points): from 9 s (bands at 24 k-points) to 31 s (bands at 247 k-points) on 4 vCPUs (Intel Xeon), summing to 1.9 min.", "Gaussian-process model of a hybrid's correction to the bands, 5 runs: 1 to 2 s each on 4 vCPUs (AMD EPYC), summing to 8 s.", "HSE06+SOC single point with band energies, 4 runs (2 atoms, 196 k-points, light settings): from 24 s to 42 s (both of those: bands at 20 k-points) on 16 vCPUs, summing to 2.1 min.", "BoltzTraP2, band interpolation and Boltzmann transport (2 atoms, 6 bands, 577 irreducible k-points): 15 s on 4 vCPUs (AMD EPYC).", "BoltzTraP2, band interpolation and search for valleys (2 atoms, 6 bands, 577 irreducible k-points): 11 s on 4 vCPUs (AMD EPYC).", "Together these used 43 vCPU-minutes."]}}